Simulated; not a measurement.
{"formula": "GaCl3", "space_group": "C2/m", "property": "the cohesive energy", "method": {"name": "diffusion Monte Carlo on cohesion, starting from the crystal as relaxed in r²SCAN+rVV10", "program": "QMCPACK 4.4.0; Quantum ESPRESSO 7.5", "as_run": ["QMCPACK calculated the energy by diffusion Monte Carlo, with the nodes of LDA's orbitals, for the structure that r²SCAN+rVV10 relaxed, and moved no atom."], "by_quantity": ["cohesive energy: diffusion Monte Carlo"], "in_general": "Fixed-node diffusion Monte Carlo on LDA's orbitals with ccECP pseudopotentials, extrapolated from two supercells and two time steps, without vibrations or spin–orbit coupling. In our tests this set-up missed twelve simple crystals' measurements without zero-point energy (Goldzak et al., 2022) by 0.05 eV per atom on average and 0.12 at most. r²SCAN's average was 0.06. This set-up missed some compounds of Ti or later groups' metals by up to 0.8. Quantum ESPRESSO gives the crystal's orbitals and size corrections, and QMCPACK its energy. The free atoms are QMCPACK's on PySCF's orbitals, or PySCF's alone for H, Li, Be, Na and Mg. Our own scripts extrapolate the energies.", "caveats": ["In our tests, compounds of Ga, Ge, In, Sn, Pb and Bi, whose pseudopotentials have the outer d shell in the core, were bound from 0.5 eV too strongly to 1.2 too weakly for each such atom, so the cohesive energy of GaCl₃ may be off by up to 0.30 eV per atom, beyond its error.", "Spin–orbit coupling, which is left out, lowers the free atoms by about 0.05 eV per atom, by measured or calculated levels, so the cohesive energy of GaCl₃ is too high by up to about that much, here and in a functional alike.", "The error is that of the walks' statistics and of the extrapolation from two supercells to an endless crystal, with an allowance for the fixed nodes and the pseudopotentials. That allowance, 0.06 eV per atom, mostly cancels between two forms of one formula. But a run scatters by about 0.02, or about its statistical error where that is larger, and such scatter doesn't cancel."]}, "notes": ["QMCPACK calculated the energy by diffusion Monte Carlo, with the nodes of LDA's orbitals, for the structure that r²SCAN+rVV10 relaxed, and moved no atom.", "The error is that of the walks' statistics and of the extrapolation from two supercells to an endless crystal, with an allowance for the fixed nodes and the pseudopotentials. That allowance, 0.06 eV per atom, mostly cancels between two forms of one formula. But a run scatters by about 0.02, or about its statistical error where that is larger, and such scatter doesn't cancel. The statistical error is a chosen aim, which longer walks would lower."], "values": {"cohesive_energy_by_diffusion_Monte_Carlo_in_eV_per_atom": 3.17, "correction_by_diffusion_Monte_Carlo_to_the_cohesive_energy_in_eV_per_atom": null}, "structure": {"cell": {"a": 11.947, "b": 6.742, "c": 6.959, "beta": 125.78}, "sites": [["Ga", "4i", 0.1599, 0, 0.2322], ["Cl", "4g", 0, 0.2414, 0], ["Cl", "4i", 0.1937, 0, 0.5682], ["Cl", "4i", 0.3231, 0, 0.1965]], "relaxed_in": "r²SCAN+rVV10", "starting_structure": "a measured one from the Crystallography Open Database"}, "notes_on_the_results": {"notes": ["Cohesive energy by diffusion Monte Carlo: 3.17 ± 0.08 eV per atom, from free atoms with the same pseudopotentials, without zero-point motion.", "r²SCAN+rVV10 itself gives 3.10 eV per atom. The difference, 0.07, doesn't count as a correction, since this set-up may have a larger error for such a compound.", "The walks were in supercells of 8 and 48 atoms at a time step of 0.025 Ha⁻¹, and in the smaller at 0.05 too. Their cohesive energies were first corrected in LDA, by +0.061 and −0.001 eV per atom for their k-points, and by −0.606 and −0.101 for their size, after Kwee, Zhang and Krakauer (2008). The extrapolation to an endless crystal then changes the larger's by +0.025, and that to no time step by −0.001. The walks' statistics alone give an error of 0.025. In our tests, compounds of Ga, Ge, In, Sn, Pb and Bi, whose pseudopotentials have the outer d shell in the core, were bound from 0.5 eV too strongly to 1.2 too weakly for each such atom, so the cohesive energy of GaCl₃ may be off by up to 0.30 eV per atom, beyond its error. Spin–orbit coupling, which is left out, lowers the free atoms by about 0.05 eV per atom, by measured or calculated levels, so the cohesive energy of GaCl₃ is too high by up to about that much, here and in a functional alike."], "on_the_method": {"uncertainty_of_the_calculation": {"cohesive energy": "0.08 eV per atom"}}}, "run_times": {"this_calculation": ["Quantum ESPRESSO, LDA ground states without and with the KZK finite-size correction (8 atoms, 4×4×4 k-mesh, 150 Ry cutoff): 62 s on 16 vCPUs (Intel Xeon)."]}}